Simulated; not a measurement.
{"formula": "CePd2Ga2", "space_group": "P4/nmm", "property": "surface energy and work function", "of": {"face": "(0 0 1)", "terminations": ["half a plane of Ce, with Ga at 1.29 Å beneath it as cut", "half a plane of Ce, with Pd at 1.20 Å beneath it as cut"]}, "method": {"name": "r²SCAN on a slab", "program": "dft"}, "notes": ["The cut leaves half of one plane on each side, and a face that ends in a whole plane can have very different values.", "The cut breaks 21.1 Ce–Ga (3.33 to 3.34 Å), 21.1 Ce–Pd (3.30 to 3.37 Å) and 5.3 Pd–Ga (2.49 Å) bonds per nm², for the two new faces together.", "The slab's two sides differ, so its energy and stress are their means, and any pair of numbers is in the order of the terminations.", "The slab is bare and stoichiometric. A learned potential (PET-OMat) chose its cut and starting positions, from which r²SCAN relaxed it, with its middle held.", "The remaining notes are on the crystal's structure and ground state.", "r²SCAN leaves the 4f electron of trivalent Ce at the Fermi level, which can make an insulator a metal. A partly filled 4f shell has several states in r²SCAN, and a calculation can end in one that is up to 0.1 eV per atom above the lowest.", "r²SCAN can give a metal moments that are too large, or that the real one lacks, and can choose the wrong order."], "caution": "Some of these results are doubtful; see the notes after them.", "values": {"mean_surface_energy_J_per_m2": null, "work_function_eV": null}, "structure": {"origin_choice": 2, "cell": {"a": 4.349, "c": 10.18}, "sites": [["Ce", "2c", 0.25, 0.25, 0.2525], ["Pd", "2a", 0.75, 0.25, 0], ["Pd", "2c", 0.25, 0.25, 0.63], ["Ga", "2b", 0.75, 0.25, 0.5], ["Ga", "2c", 0.25, 0.25, 0.8742]], "relaxed_in": "r²SCAN", "starting_structure": "a calculated one from the Materials Project", "slab": {"atoms": 40, "thickness_A": 20.4, "surface_cell": {"a": 6.15, "b": 6.15, "gamma": 90.0}}}, "ground_state": {"method": "r²SCAN", "program": "dft", "energy_above_hull_meV_per_atom": 7, "magnetic_order": "antiferromagnetic", "kind_of_order_is_decided_in_this_method": false}, "notes_on_the_results": {"notes": ["Those differ slightly, which adds to the error of any difference between the runs, and can by itself fail a check.", "The slab, or the cell that it's set against, may not have kept the crystal's state of spins and orbitals. So its figures are unreliable, and none is given as a value.", "The remaining notes are on the crystal's structure and ground state.", "The crystal lies 7 meV per atom above another structure of this formula, one from the Materials Project in space group P4/nmm, which starts out like this one and relaxes to a lower minimum.", "The magnetic order is undecided, since the lowest states are too close to rank with confidence."], "on_the_method": {"known_error": "None applies, since it gives no value."}}, "run_times": {"this_property": ["The learned potential PET-OMat, first guess at the structure, which DFT may not use (20 atoms): 7 s on 4 vCPUs (AMD EPYC).", "The learned potential PET-OMat, screening and relaxations of candidate slabs, 3 runs (at most 96 atoms): from 41 s (1 face) to 2.7 min (9 faces) on 16 vCPUs, summing to 4.3 min.", "r²SCAN relaxation in a fixed cell, with its SCF unconverged (80 atoms, 12 k-points, spin-polarised, cell with vacuum): 38 min on 32 vCPUs (Intel Xeon).", "r²SCAN relaxation in a fixed cell, with its SCF unconverged (40 atoms, 36 k-points, spin-polarised, cell with vacuum): 41 min on 16 vCPUs (Intel Xeon).", "r²SCAN relaxation in a fixed cell, out of memory (80 atoms, 12 k-points, spin-polarised, cell with vacuum): 7 s on 32 vCPUs (Intel Xeon).", "r²SCAN relaxation in a fixed cell, 2 runs (spin-polarised, cell with vacuum): 2.4 h (40 atoms, 36 k-points, 4 steps) and 2.5 h (80 atoms, 12 k-points, 7 steps) on 32 vCPUs (Intel Xeon).", "r²SCAN relaxation in a fixed cell, 2 runs (spin-polarised, cell with vacuum): 9.4 min (20 atoms, 81 k-points, 4 steps) and 88 min (60 atoms, 18 k-points, 7 steps) on 16 vCPUs (Intel Xeon).", "r²SCAN single point, with its SCF unconverged, 2 runs (80 atoms, 27 k-points, spin-polarised, cell with vacuum): 2.0 to 2.8 h each on 32 vCPUs (Intel Xeon).", "r²SCAN single point, with its SCF unconverged (40 atoms, 81 k-points, spin-polarised, cell with vacuum): 76 min on 16 vCPUs (Intel Xeon).", "r²SCAN single point, out of memory (80 atoms, 27 k-points, spin-polarised, cell with vacuum): 4 s on 32 vCPUs (Intel Xeon).", "r²SCAN single point, 4 runs (spin-polarised): from 1.8 min (20 atoms, 676 k-points) to 83 min (20 atoms, 169 k-points, cell with vacuum) on 16 vCPUs, summing to 1.7 h.", "r²SCAN single point (40 atoms, 81 k-points, spin-polarised, cell with vacuum): 2.8 h on 32 vCPUs (Intel Xeon).", "r²SCAN single point (60 atoms, 39 k-points, spin-polarised, cell with vacuum): 4.5 min on 16 vCPUs (Intel Xeon).", "Together these used 508 vCPU-hours.", "These runs were for 4 cuts of its faces together."]}}